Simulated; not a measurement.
{"formula": "Ba4TeSeS2", "space_group": "P2/m", "property": "band gap", "method": {"name": "HSE06, without phonons or spin–orbit coupling, but for the values that name the coupling", "program": "dft", "known_error": "In our tests on 150 semiconductors to which it gave 1 to 4 eV, HSE06 missed the measured gap by 0.3 eV on average, and was up to about 1 eV too narrow in ionic ones."}, "notes": ["The change that spin–orbit coupling makes to the gap is from HSE06 made self-consistent with it.", "In our tests on 16 gaps under 4 eV, HSE06 with the coupling was 0.2 eV narrower than measured on average, and it can be 1 eV narrower in an ionic crystal."], "structure": {"cell": {"a": 8.081, "b": 4.663, "c": 8.099, "beta": 109.42}, "sites": [["Ba", "2m", 0.2521, 0, 0.7372], ["Ba", "2n", 0.2626, 0.5, 0.2683], ["Te", "1a", 0, 0, 0], ["Se", "1e", 0.5, 0.5, 0], ["S", "1f", 0, 0.5, 0.5], ["S", "1g", 0.5, 0, 0.5]], "relaxed_in": "r²SCAN+rVV10", "starting_structure": "a calculated one from the Alexandria database"}, "values": {"band_gap_eV": 2.53, "gap_type": "direct", "valence_top_at": "Γ", "conduction_bottom_at": "Γ", "least_direct_gap_eV": 2.53, "band_gap_with_spin_orbit_eV": 2.35, "least_direct_gap_with_spin_orbit_eV": 2.35}, "ground_state": {"method": "r²SCAN+rVV10", "program": "dft", "energy_above_hull_meV_per_atom": 29, "band_gap_eV": 2.04, "band_gap_with_spin_orbit_eV": 1.89, "magnetic_order": "none"}, "run_times": {"this_property": ["HSE06 single point with band energies (8 atoms, 45 k-points, bands at 6 k-points): 22 s on 16 vCPUs (AMD EPYC).", "HSE06 single point (8 atoms, 12 k-points): 8 s on 16 vCPUs (AMD EPYC).", "HSE06+SOC single point (8 atoms, 12 k-points): 29 s on 16 vCPUs (AMD EPYC).", "Together these used 16 vCPU-minutes."]}}